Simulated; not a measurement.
{"series": "Loss of a proton from Cd(II) with 1 × citrate, at a net charge of q", "what_changes": "the net charge q, by protons", "about": "These values are gathered from the members' own records, and the series may have further members that aren't given here. A pair of members is compared in the methods that have both. The methods disagree on it if two put it in opposite orders, each by more than any stated margin, and it's otherwise too close to tell if one is within that margin. Signs are counted likewise. A percentage is null where the mean size is within the margin. Agreement between methods doesn't show that they're right.", "quantities": [{"quantity": "pKa, with 12 outer waters", "methods_and_checks": ["Single points in def2-TZVPD and SMD water, with any CCSD(T) in a local approximation (DLPNO) and near its basis limit, on B3LYP-D4's structures and vibrations of the lowest forms that a learned potential proposed, at 25 °C. Any CCSD(T) has ωB97M-V's outer waters. All methods share their arrangements, which scatter by about 6 kJ/mol a solute, so small differences between members may be chance. Against 183 pKa values of complexes and oxoacids that were measured, or follow from measured constants, ωB97M-V's values with 12 outer waters were 1.6 powers of ten off on average (26% of their mean size), with a mean error of −0.3. The other methods' average misses were: PBE0-D3(BJ) 2.2, r²SCAN-D4 2.6, CCSD(T) 2.1 (on 81). Between like-charged cases that differ only in the ion or the ligand, the 1548 changes were off by 55% of their measured mean size, and 90% of the 1221 of a power of ten or more had the right sign. Within one oxidation state, the 563 changes were off by 80% of their measured mean size, and 85% of the 362 of a power of ten or more had the right sign. The check of ωB97M-V, whose marks were 2 powers of ten, 50% and 85%, was missed. "], "members": [{"member": "q = 0", "note": "[Cd(C₆H₆O₇)(H₂O)₃] + 2 H₂O ⇌ [Cd(C₆H₅O₇)(H₂O)₅]⁻ + H⁺.", "ωB97M-V": 1.5, "PBE0-D3(BJ)": 4.6, "r²SCAN-D4": 1.3}, {"member": "q = −1", "note": "[Cd(C₆H₅O₇)(H₂O)₅]⁻ ⇌ [Cd(C₆H₅O₇)(OH)(H₂O)₂]²⁻ + 2 H₂O + H⁺.", "ωB97M-V": 11.9, "PBE0-D3(BJ)": 7.7, "r²SCAN-D4": 9.1}], "agreement": {"margin": 0.5, "all methods": {"on_each_member's_sign": {"agree": 2, "disagree": 0}, "on_each_pair's_order": {"agree": 1, "disagree": 0}}, "PBE0-D3(BJ) against ωB97M-V": {"on_each_member's_sign": {"agree": 2, "disagree": 0}, "on_each_pair's_order": {"agree": 1, "disagree": 0}, "mean_difference": -0.55, "mean_absolute_difference_as_percent_of_the_mean_size": 54.5, "mean_absolute_difference_in_changes_between_members_as_percent_of_their_mean_size": 70.2}, "r²SCAN-D4 against ωB97M-V": {"on_each_member's_sign": {"agree": 2, "disagree": 0}, "on_each_pair's_order": {"agree": 1, "disagree": 0}, "mean_difference": -1.5, "mean_absolute_difference_as_percent_of_the_mean_size": 22.4, "mean_absolute_difference_in_changes_between_members_as_percent_of_their_mean_size": 25.0}}}, {"quantity": "pKa, with no outer waters", "methods_and_checks": ["Single points in def2-TZVPD and SMD water, with any CCSD(T) in a local approximation (DLPNO) and near its basis limit, on B3LYP-D4's structures and vibrations of the lowest forms that a learned potential proposed, at 25 °C. Each species' form was chosen by ωB97M-V, allowing for outer waters, and so needn't be its lowest without them, or in another method. Against 184 pKa values of complexes and oxoacids that were measured, or follow from measured constants, ωB97M-V's values with no outer waters were 3.7 powers of ten off on average (61% of their mean size), with a mean error of −1.6. The other methods' average misses were: PBE0-D3(BJ) 3.7, r²SCAN-D4 3.6, LC-ωPBE-D3(BJ) 3.8, CCSD(T) 4.3 (on 98). Between like-charged cases that differ only in the ion or the ligand, the 1583 changes were off by 91% of their measured mean size, and 87% of the 1256 of a power of ten or more had the right sign. Within one oxidation state, the 564 changes were off by 118% of their measured mean size, and 85% of the 363 of a power of ten or more had the right sign. The check of ωB97M-V, whose marks were 2 powers of ten, 50% and 85%, was missed. "], "members": [{"member": "q = 0", "note": "[Cd(C₆H₆O₇)(H₂O)₃] + 2 H₂O ⇌ [Cd(C₆H₅O₇)(H₂O)₅]⁻ + H⁺.", "ωB97M-V": 5.7, "PBE0-D3(BJ)": 9.3, "r²SCAN-D4": 6.0, "LC-ωPBE-D3(BJ)": 10.7}, {"member": "q = −1", "note": "[Cd(C₆H₅O₇)(H₂O)₅]⁻ ⇌ [Cd(C₆H₅O₇)(OH)(H₂O)]²⁻ + 3 H₂O + H⁺.", "ωB97M-V": 9.2, "PBE0-D3(BJ)": 10.6, "r²SCAN-D4": 11.9, "LC-ωPBE-D3(BJ)": 9.2}], "agreement": {"margin": 0.5, "all methods": {"on_each_member's_sign": {"agree": 2, "disagree": 0}, "on_each_pair's_order": {"agree": 0, "disagree": 1}}, "PBE0-D3(BJ) against ωB97M-V": {"on_each_member's_sign": {"agree": 2, "disagree": 0}, "on_each_pair's_order": {"agree": 1, "disagree": 0}, "mean_difference": 2.5, "mean_absolute_difference_as_percent_of_the_mean_size": 33.6, "mean_absolute_difference_in_changes_between_members_as_percent_of_their_mean_size": 62.9}, "r²SCAN-D4 against ωB97M-V": {"on_each_member's_sign": {"agree": 2, "disagree": 0}, "on_each_pair's_order": {"agree": 1, "disagree": 0}, "mean_difference": 1.5, "mean_absolute_difference_as_percent_of_the_mean_size": 20.1, "mean_absolute_difference_in_changes_between_members_as_percent_of_their_mean_size": 68.6}, "LC-ωPBE-D3(BJ) against ωB97M-V": {"on_each_member's_sign": {"agree": 2, "disagree": 0}, "on_each_pair's_order": {"agree": 0, "disagree": 1}, "mean_difference": 2.5, "mean_absolute_difference_as_percent_of_the_mean_size": 33.6, "mean_absolute_difference_in_changes_between_members_as_percent_of_their_mean_size": 142.9}}}]}